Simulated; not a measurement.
{"formula": "Y2Zn3Ga", "space_group": "Pmm2", "property": "optical response and colour of a metal", "method": {"name": "r²SCAN", "program": "dft", "known_error": "In our tests on 21 metals, its reflectance near 633 nm missed the measured one by 4 percentage points in the median, but by 19 to 28 in copper, TiN and AuAl₂, and in an earlier test by 38 in VN."}, "notes": ["The spectrum is that of independent particles, without local fields or spin–orbit coupling. The free electrons' damping isn't calculated, but taken as 0.1 eV. The transitions between bands are smeared by 0.1 eV, and their lifetimes, which would smooth peaks and dips, are left out.", "A reflectance is a flat surface's at normal incidence, and the colour is that of its mirror reflection in daylight. They and ε are means over polarisations. The film is free-standing and has that mean ε, and the sunlight is AM1.5G. The sphere is far smaller than the wavelength, and a value for a range is a mean over photon energy. The dip is the lowest clear local minimum from 390 to 750 nm, and its place is only rough.", "The lowest plasmon is taken as the first energy at which ε₁ rises through zero with an ε₂ under 2, or under 5 if that zero is sharp. The strongest peak of energy loss can lie far higher. Over 8 eV ε₁ often grazes zero, so the plasmon can be many eV wide, and another zero could have counted. Its energy hasn't been tested against measurement."], "structure": {"cell": {"a": 3.613, "b": 4.379, "c": 7.594}, "sites": [["Y", "1a", 0, 0, 0], ["Y", "1b", 0, 0.5, 0.4995], ["Zn", "1c", 0.5, 0, 0.3318], ["Zn", "1c", 0.5, 0, 0.6632], ["Zn", "1d", 0.5, 0.5, 0.1697], ["Ga", "1d", 0.5, 0.5, 0.8344]], "relaxed_in": "r²SCAN", "starting_structure": "a calculated one from the Alexandria database"}, "values": {"unscreened_plasma_energy_of_free_electrons_eV": 4.98, "least_unscreened_plasma_energy_over_polarisations_eV": 4.09, "polarisation_of_plasmon_and_onset": "along a", "lowest_plasmon_eV": 13.83, "interband_onset_eV": null, "reflectance_percent": {"450 nm": 36, "550 nm": 46, "633 nm": 58, "650 nm": 60}, "permittivity_at_633_nm": {"ε1": -5.8, "ε2": 10}, "dip_in_reflectance": {"wavelength_nm": 400, "reflectance_percent": 33}, "interband_ε2": {"0.5 eV": 41, "0.75 eV": 22, "1 eV": 15, "1.25 eV": 20, "1.5 eV": 22, "2 eV": 9.5, "3 eV": 7.4, "5 eV": 9.3}, "plasmonic_quality_−ε1/ε2_at_633_nm": 0.57, "colour_CIELAB": {"L*": 74, "a*": 6, "b*": 13, "C*": 14}, "sunlight_absorbed_by_an_opaque_piece_percent": 42, "daylight_through_a_10_nm_film_percent": 43, "width_of_hyperbolic_range_eV": 0.0, "absorption_of_a_small_sphere_in_water_um2_per_um3": {"400 to 700 nm": 25, "700 to 1350 nm": 6.5}, "mean_interband_ε2_from_800_to_2500_nm": 22}, "ground_state": {"method": "r²SCAN", "program": "dft", "energy_above_hull_meV_per_atom": 21, "magnetic_order": "none"}, "notes_on_the_results": {"notes": ["The free electrons' plasma energy is 4.98 eV (6.1 along a, 4.5 along b and 4.1 along c). The plasmon is given for light polarised along a, where the crystal conducts best. That polarisation's ε₁ first rises through zero at 3.10 eV, but with an ε₂ of 7.6 that is too damped to count as a plasmon. The lowest zero that is sharp, or has little loss, is the plasmon at 13.83 eV.", "Up to 8 eV, the mean ε₂ of the transitions between bands has local peaks of 23 at 1.4 eV and 14 at 4.1 eV. For light polarised along a, the ε₂ of the transitions between bands is already over 1 at 0.3 eV, the lowest energy that is looked at, so no onset is given. A clear window, in which it stays under 1 just above the plasmon, is looked for only where the plasmon lies under 5 eV.", "At 633 nm, depending on the polarisation, it reflects 54% along a, 59% along b and 60% along c, a contrast of 6 points.", "Between 0.5 and 5 eV, a small sphere of it in water absorbs with its most prominent peak at 2.28 eV, where its cross-section for each volume is 29 μm² per μm³ and ε is −1.7 + 6.0i for the polarisation that absorbs most. By 5 eV that cross-section has risen further, to 63. The sphere's plasmon needs ε₁ near −3.5 and a small ε₂.", "From 2.39 eV to 3.09 eV, ε₁ is negative for one polarisation and positive for another, and that is the widest of several such stretches. But to count as hyperbolic it has to be larger in size than ε₂ in both, and no such range is 0.05 eV wide. Within that stretch it comes nearest at 2.57 eV, where ε is −4.9 + 9.2i along a, 1.7 + 6.7i along b and 3.0 + 5.6i along c."]}, "run_times": {"this_property": ["r²SCAN single point with independent-particle optics (6 atoms, 500 k-points, 46 empty bands): 24 min on 4 vCPUs (AMD EPYC)."]}}